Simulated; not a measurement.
{"formula": "Pd3InSn2", "space_group": "P2_1/m", "property": "Mössbauer parameters", "of": {"nucleus": "119Sn"}, "method": {"name": "r²SCAN", "program": "dft", "known_error": "In our tests its isomer shifts missed 27 measured ones by 0.12 mm/s on average, and its splittings were typically a quarter off, and too large for tin(II)."}, "notes": ["The parameters are for atoms at rest. Velocities are for the γ ray of 23.87 keV. The splitting has the sign of eQVzz, for the excited level's tabulated quadrupole moment Q of −132 mb (Stone, IAEA, INDC(NDS)-0833, 2021). A site's number counts its element's sites in the structure's order.", "The isomer shift is against CaSnO₃ or SnO₂, from the density at the nucleus by a straight line that is fitted to the measured shifts of 27 sites. How well it ranks similar crystals hasn't been tested.", "Spin–orbit coupling is left out, which can move the gradients at and beside In and Sn. In our tests it moved some heavy elements' by next to nothing, and Bi's in Bi₂Se₃ by over half."], "values": {"sites": {"Sn1": {"isomer_shift_mm_per_s": 1.94, "quadrupole_splitting_mm_per_s": -2.21, "Vzz_1e21_V_per_m2": 26.7, "asymmetry": 0.01, "Vzz_axis": "at 72° to its shortest bond (to Pd)"}, "Sn2": {"isomer_shift_mm_per_s": 2.03, "quadrupole_splitting_mm_per_s": -1.07, "Vzz_1e21_V_per_m2": 12.9, "asymmetry": 0.1, "Vzz_axis": "at 60° to its shortest bond (to Pd)"}}, "mean_isomer_shift_mm_per_s": 1.98}, "structure": {"cell": {"a": 7.461, "b": 4.313, "c": 7.731, "beta": 108.77}, "sites": [["Pd", "2e", 0.1176, 0.25, 0.1227], ["Pd", "2e", 0.2437, 0.25, 0.4984], ["Pd", "2e", 0.3679, 0.25, 0.8744], ["In", "2e", 0.5283, 0.25, 0.3338], ["Sn", "2e", 0.7406, 0.25, 0.9856], ["Sn", "2e", 0.9752, 0.25, 0.6766]], "relaxed_in": "r²SCAN", "starting_structure": "a calculated one from the Alexandria database"}, "ground_state": {"method": "r²SCAN", "program": "dft", "energy_above_hull_meV_per_atom": 75, "magnetic_order": "none"}, "notes_on_the_results": {"notes": ["By Löwdin's projections, Sn1's valence shell holds 1.42 s and 2.52 p electrons, of which the p orbital along the axis of Vzz holds 0.63 electrons, and the two across it 0.95 each on average; Sn2's valence shell holds 1.48 s and 2.52 p electrons, of which the p orbital along the axis of Vzz holds 0.75 electrons, and the two across it 0.89 each on average. These counts move charge from anions to cations, so they compare only between sites with like neighbours, and to about 0.03 electron. In our tests such counts followed large changes of a gradient, but not always those of about 10%. In a few test crystals an s electron was worth about +3.6 mm/s of shift, and a p electron −0.4.", "The remaining notes are on the crystal's structure and ground state.", "Another structure of this formula, one from Alexandria in space group Cmcm, lies 40 meV per atom below the crystal."]}, "run_times": {"this_property": ["r²SCAN single point with electric field gradients, 2 runs (12 atoms): 24 s (384 k-points) and 29 s (864 k-points) on 16 vCPUs (Intel Xeon).", "r²SCAN single point (12 atoms, 384 k-points): 25 s on 16 vCPUs (Intel Xeon).", "Together these used 21 vCPU-minutes."]}}